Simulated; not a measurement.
{"property": "hyperfine couplings of a paramagnetic defect, as ESR and ENDOR would see them", "host": "rock-salt MgO", "formula": "MgO", "defect": "Al on a site of Mg next to Li on a site of Mg", "symbol": "Al_Mg–Li_Mg", "charge": 1, "spin_S": "1/2", "method": "Every coupling is calculated by DFT, and not measured, in the plane-wave PAW program VASP 6.6.1 (a patched build), with the tensors as in Szász, Hornos, Marsman and Gali (Phys. Rev. B 88, 075202). Each is under its method's name: the screened hybrid HSE06; DD-PBE0, an unscreened hybrid with a share of 1/ε∞ = 0.333 of exact exchange (with ε∞ from r²SCAN in our DFT code); the meta-GGA r²SCAN; or the GGA PBEsol. With less exact exchange a trapped carrier tends to spread further. The cell has 160 sites, on r²SCAN's lattice from our DFT code, with the Γ point alone, a cutoff of 435 eV and the PAW files Al_GW, Li_sv_GW, Mg_pv and O. The starting structure and the spin came from an earlier search over sites, shapes and spins, in r²SCAN and HSE06 in our DFT code. HSE06 relaxed it at that spin, aiming at forces under 0.05 eV/Å. Each method was then made self-consistent at that one structure and spin, from HSE06's orbitals. The contact term includes VASP's perturbative term for the core's polarisation at O, which VASP finds with a GGA's potential in every method. It leaves out the frozen core's polarisation at Al and Mg. The calculation is scalar-relativistic, with no spin–orbit coupling, and so has no g shift and no orbital term. It has no vibrations either. Nuclear spins, moments and abundances are from EasySpin's table, after Stone (IAEA INDC(NDS)-0658 and 0650).", "lab_check": "For nuclei other than transition-metal guests' own, the method passed its check against 73 measured couplings of 45 centres: HSE06's median error in a coupling's size was 7%, with 65 within 30%. DD-PBE0's was 7%, r²SCAN's 10% and PBEsol's 19%. HSE06's median error in 16 measured quadrupole couplings' sizes was 8%, and 58 of 71 centres had the point group of their source's model. Signs weren't checked, and many of the measured values were read from abstracts or from others' tables. Another 8 measured centres have no finished calculation.", "known_error": "In tests in HSE06 on a few centres, the largest coupling of the atom with the most spin changed by up to 7% in a cell twice as large (5 centres, in SiC, AlN, Si₃N₄ and HfO₂), by up to 3% with a higher cutoff and finer grids (9 centres), and by under 1% when relaxed further (10). In the first two of those tests, weaker couplings changed by up to 11% and 6%. All of those were at the Γ point. For five more centres in smaller cells of InGaZnO₄, In₂O₃ and ZnO, three of them at a mean-value point, the higher cutoff and finer grids changed none by over 4%. In narrower gaps the spin reaches further, and the errors are larger: for Se⁺ in Si, in PBEsol, 512 sites on a mesh changed the nearest Si's coupling by about 20%, and a weaker one by over a factor of two. Each PAW file was tested on a few small radicals or free ions, against all-electron X2C in PySCF in the same functional, with the coupling's operator by our own code. Each isotope below has VASP's error in a for the worst test with s-like spin, and for the worst with pure p or d spin, whose a comes from polarisation alone, where there was such a test. Those errors are percentages of the all-electron HSE06 value, and a positive one lies on the side away from zero. With p or d spin, much of r²SCAN's and PBEsol's difference from HSE06 in a is this error in the core's treatment, so b and the atoms' spins compare the functionals more fairly. The field gradients weren't tested in that way. Quadrupole couplings of B, Zn, Ga, Ge and In may be somewhat off. Searching 61 defects again, with three times the random moves, found a lower state at 7 of their 183 stable charges (4%).", "definitions": "Couplings are for H = S·A·I, with the state's whole spin S, and include the sign of the isotope's magnetic moment. The isotropic part a is the contact term. The axial part b is half of the dipolar principal value of largest size, so an axial tensor has a + 2b along its axis and a − b across it. At g = 2, 28.0 MHz splits a line by 1 mT. Vzz is the electric field gradient's principal value of largest size, and η is |Vxx − Vyy|/|Vzz|. In the methods other than HSE06, b and Vzz are from the principal values whose axes lie nearest to HSE06's. An atom's spin is the net spin, in electrons, of all the space that is nearer to it than to any other atom, so a vacancy's is shared among its neighbours. The parts by angular momentum are those within its PAW sphere, which misses much of a diffuse orbital and can take in some of a neighbour's. Places are in Å from the defect's middle. They and the axes are in the Cartesian frame of the primitive cell below. A small v is a vacancy.", "notes": ["DD-PBE0 gathers the spin more tightly, and has a force of 0.3 eV/Å at this structure. In a host that screens so weakly HSE06 can still spread a hole too far.", "The quadrupole coupling of Al may be somewhat too small, through its PAW file.", "The quadrupole coupling of Li may be somewhat too large. "], "structure_in_HSE06": {"in_words": "One Al lies on a 6-fold site of Mg, with 6 O at 1.93 to 2.00 Å. One Li lies on a 6-fold site of Mg, with 6 O at 1.96 to 2.31 Å. Those two atoms are 2.96 Å apart.", "atoms_as_element_x_y_z_spin": ["Al -1.04 -0.10 1.04 0.00", "Li 1.04 0.10 -1.04 0.00", "O 0.89 -0.10 1.10 0.02", "O -1.10 -0.10 -0.89 0.02", "O 1.03 2.06 -1.03 0.00", "O -1.07 1.87 1.07 0.00", "O -1.06 -2.07 1.07 0.00", "O -3.04 -0.10 1.08 0.00", "O -1.07 -0.10 3.05 0.00", "O 3.15 -0.11 -1.02 0.06", "O 1.02 -0.11 -3.15 0.06", "O 1.03 -2.21 -1.03 0.66", "Mg 1.03 1.99 -3.11 0.00", "Mg 3.11 1.99 -1.03 0.00", "Mg -1.05 2.00 -1.04 0.00", "Mg 1.04 2.00 1.05 0.00", "Mg 3.10 -0.10 -3.10 0.00", "Mg -1.11 -2.17 -1.04 -0.01", "Mg 1.04 -2.17 1.11 -0.01"]}, "spin_on_all_atoms_by_element": {"HSE06": {"Al": 0.0, "Li": 0.0, "Mg": -0.03, "O": 1.03}, "DD-PBE0": {"Al": 0.0, "Li": 0.0, "Mg": -0.02, "O": 1.02}, "r²SCAN": {"Al": 0.0, "Li": 0.0, "Mg": -0.03, "O": 1.03}, "PBEsol": {"Al": 0.0, "Li": 0.0, "Mg": -0.02, "O": 1.02}}, "isotopes": {"⁷Li": {"I": "3/2", "γ/2π_MHz/T": 16.548, "Q_barn": -0.04, "natural_abundance_percent": 92.41, "tests_on_radicals": {"with s-like spin": {"all_electron_a_in_HSE06_MHz": 385, "VASP's_error_percent": {"HSE06": -5, "r²SCAN": -7, "PBEsol": -4}}}}, "²⁷Al": {"I": "5/2", "γ/2π_MHz/T": 11.103, "Q_barn": 0.1466, "natural_abundance_percent": 100.0, "tests_on_radicals": {"with s-like spin": {"all_electron_a_in_HSE06_MHz": 640, "VASP's_error_percent": {"HSE06": -1, "r²SCAN": -5, "PBEsol": 0}}, "with pure p spin": {"all_electron_a_in_HSE06_MHz": -118, "VASP's_error_percent": {"HSE06": 4, "r²SCAN": 11, "PBEsol": -4}}, "VASP's_error_in_b_in_HSE06_percent": 0}}, "¹⁷O": {"I": "5/2", "γ/2π_MHz/T": -5.774, "Q_barn": -0.0256, "natural_abundance_percent": 0.038, "tests_on_radicals": {"with s-like spin": {"all_electron_a_in_HSE06_MHz": -275, "VASP's_error_percent": {"HSE06": 3, "r²SCAN": 15, "PBEsol": 6}}, "with pure p spin": {"all_electron_a_in_HSE06_MHz": -58.8, "VASP's_error_percent": {"HSE06": 5, "r²SCAN": 69, "PBEsol": 19}}, "VASP's_error_in_b_in_HSE06_percent": 2}}, "²⁵Mg": {"I": "5/2", "γ/2π_MHz/T": -2.608, "Q_barn": 0.199, "natural_abundance_percent": 10.0, "tests_on_radicals": {"with s-like spin": {"all_electron_a_in_HSE06_MHz": -177, "VASP's_error_percent": {"HSE06": 0, "r²SCAN": -6, "PBEsol": 0}}, "VASP's_error_in_b_in_HSE06_percent": 1}}}, "about_the_shells": "No symmetry was imposed on the runs. The approximate point group has those of the crystal's operations that keep the nearby atoms within 0.07 Å (0.2 Å in a flexible network, if its bonds match), and the main spins and their couplings within 15%, in HSE06 or on a mesh if one was run. Spins and tensors are averaged over it, since the supercell and its k-point often have less symmetry than the defect. Where they split like nuclei by more than that, the group found is too low. A shell is the nuclei of one element that lie about as far from the defect's middle and whose principal values match within about 5% of the largest, by symmetry or by chance. Its values are their mean, and its place, neighbours and axis are those of one of them. Only the defect's own atoms, those with the most spin and the most strongly coupled are given, and none that lies nearly as close to the defect's image in the next cell. The values are for one frozen structure, whose spin can be gathered on fewer atoms than ESR finds. A real centre that hops or tunnels between like distortions shows their average, and one on another of the host's sites may differ.", "approximate_point_group": "Cs", "shells": [{"nucleus": "⁷Li", "count": 1, "role": "the defect's own", "place_Å": "1.04 0.10 -1.04", "from_the_nearest_atom_with_the_most_spin_Å": 2.31, "neighbours": "6 O at 1.96 to 2.31 Å", "spin_on_each_atom": {"HSE06": -0.001, "DD-PBE0": 0.001, "r²SCAN": -0.001, "PBEsol": 0.001}, "spin_in_its_sphere_in_HSE06": {"s": -0.001, "p": -0.001}, "isotropic_a_MHz": {"HSE06": -5.51, "DD-PBE0": -5.49, "PBEsol": -2.03}, "axial_b_MHz": {"HSE06": 1.85, "DD-PBE0": 2.27, "r²SCAN": 1.08, "PBEsol": 0.84}, "principal_values_in_HSE06_MHz": [-7.39, -7.34, -1.8], "axis_of_b_in_HSE06": "0.00 1.00 0.00", "quadrupole_coupling_eQVzz/h_MHz": {"HSE06": -0.02, "DD-PBE0": -0.04, "r²SCAN": 0.02, "PBEsol": 0.04}}, {"nucleus": "²⁷Al", "count": 1, "role": "the defect's own", "place_Å": "-1.04 -0.10 1.04", "from_the_nearest_atom_with_the_most_spin_Å": 3.61, "neighbours": "6 O at 1.93 to 2.00 Å", "spin_on_each_atom": {"HSE06": -0.001, "DD-PBE0": -0.001, "r²SCAN": -0.001, "PBEsol": -0.001}, "isotropic_a_MHz": {"HSE06": -1.51, "DD-PBE0": -1.1, "r²SCAN": -2.17, "PBEsol": -2.02}, "axial_b_MHz": {"HSE06": 0.31, "DD-PBE0": 0.35, "r²SCAN": 0.21, "PBEsol": 0.16}, "principal_values_in_HSE06_MHz": [-1.84, -1.81, -0.89], "axis_of_b_in_HSE06": "0.61 -0.51 -0.61", "quadrupole_coupling_eQVzz/h_MHz": {"HSE06": -0.78, "DD-PBE0": -0.78, "r²SCAN": -0.77, "PBEsol": -0.81}, "η_in_HSE06": 0.65}, {"nucleus": "¹⁷O", "count": 1, "role": "the one with the most spin in HSE06", "place_Å": "1.03 -2.21 -1.03", "neighbours": "5 Mg at 2.14 to 2.21 Å and 1 Li at 2.31 Å", "spin_on_each_atom": {"HSE06": 0.662, "DD-PBE0": 0.766, "r²SCAN": 0.432, "PBEsol": 0.333}, "spin_in_its_sphere_in_HSE06": {"s": 0.01, "p": 0.538}, "isotropic_a_MHz": {"HSE06": -37.4, "DD-PBE0": -44.0, "r²SCAN": -51.1, "PBEsol": -13.9}, "core's_part_of_a_in_HSE06_MHz": 84.8, "axial_b_MHz": {"HSE06": -101, "DD-PBE0": -115, "r²SCAN": -65.9, "PBEsol": -49.2}, "principal_values_in_HSE06_MHz": [-239, 63.2, 63.2], "axis_of_b_in_HSE06": "0.08 0.99 -0.08", "quadrupole_coupling_eQVzz/h_MHz": {"HSE06": -13.1, "DD-PBE0": -15.2, "r²SCAN": -8.23, "PBEsol": -6.0}, "η_in_HSE06": 0.0}, {"nucleus": "¹⁷O", "count": 2, "place_Å": "3.15 -0.11 -1.02", "from_the_nearest_atom_with_the_most_spin_Å": 2.98, "neighbours": "5 Mg at 2.06 to 2.11 Å and 1 Li at 2.12 Å", "spin_on_each_atom": {"HSE06": 0.055, "DD-PBE0": 0.041, "r²SCAN": 0.065, "PBEsol": 0.061}, "spin_in_its_sphere_in_HSE06": {"s": 0.001, "p": 0.049}, "isotropic_a_MHz": {"HSE06": -4.58, "DD-PBE0": -4.9, "r²SCAN": -7.23, "PBEsol": -2.13}, "core's_part_of_a_in_HSE06_MHz": 7.76, "axial_b_MHz": {"HSE06": -9.33, "DD-PBE0": -7.15, "r²SCAN": -10.5, "PBEsol": -9.36}, "principal_values_in_HSE06_MHz": [-23.2, 4.75, 4.74], "axis_of_b_in_HSE06": "0.75 0.66 -0.05", "quadrupole_coupling_eQVzz/h_MHz": {"HSE06": -1.11, "DD-PBE0": -0.89, "r²SCAN": -1.19, "PBEsol": -1.07}, "η_in_HSE06": 0.28}, {"nucleus": "¹⁷O", "count": 2, "place_Å": "1.02 -4.27 1.04", "from_the_nearest_atom_with_the_most_spin_Å": 2.92, "neighbours": "6 Mg at 2.08 to 2.16 Å", "spin_on_each_atom": {"HSE06": 0.043, "DD-PBE0": 0.035, "r²SCAN": 0.047, "PBEsol": 0.045}, "spin_in_its_sphere_in_HSE06": {"s": 0.001, "p": 0.038}, "isotropic_a_MHz": {"HSE06": -2.71, "DD-PBE0": -3.29, "r²SCAN": -5.0, "PBEsol": -1.32}, "core's_part_of_a_in_HSE06_MHz": 6.21, "axial_b_MHz": {"HSE06": -7.52, "DD-PBE0": -6.34, "r²SCAN": -7.84, "PBEsol": -7.14}, "principal_values_in_HSE06_MHz": [-17.8, 4.83, 4.79], "axis_of_b_in_HSE06": "0.05 0.75 -0.66", "quadrupole_coupling_eQVzz/h_MHz": {"HSE06": -1.01, "DD-PBE0": -0.93, "r²SCAN": -0.92, "PBEsol": -0.82}, "η_in_HSE06": 0.31}, {"nucleus": "¹⁷O", "count": 2, "place_Å": "3.11 -4.29 -1.03", "from_the_nearest_atom_with_the_most_spin_Å": 2.95, "neighbours": "6 Mg at 2.08 to 2.13 Å", "spin_on_each_atom": {"HSE06": 0.027, "DD-PBE0": 0.022, "r²SCAN": 0.033, "PBEsol": 0.032}, "spin_in_its_sphere_in_HSE06": {"p": 0.025}, "isotropic_a_MHz": {"HSE06": -1.41, "DD-PBE0": -1.71, "r²SCAN": -3.15, "PBEsol": -0.69}, "core's_part_of_a_in_HSE06_MHz": 4.02, "axial_b_MHz": {"HSE06": -4.99, "DD-PBE0": -4.21, "r²SCAN": -5.57, "PBEsol": -5.22}, "principal_values_in_HSE06_MHz": [-11.4, 3.6, 3.56], "axis_of_b_in_HSE06": "-0.61 0.79 -0.04", "quadrupole_coupling_eQVzz/h_MHz": {"HSE06": -0.67, "DD-PBE0": -0.63, "r²SCAN": -0.67, "PBEsol": -0.64}, "η_in_HSE06": 0.44}, {"nucleus": "¹⁷O", "count": 2, "place_Å": "0.89 -0.10 1.10", "from_the_nearest_atom_with_the_most_spin_Å": 3.0, "neighbours": "1 Al at 1.93 Å, 4 Mg at 2.07 to 2.23 Å and 1 Li at 2.16 Å", "spin_on_each_atom": {"HSE06": 0.021, "DD-PBE0": 0.017, "r²SCAN": 0.024, "PBEsol": 0.024}, "spin_in_its_sphere_in_HSE06": {"p": 0.019}, "isotropic_a_MHz": {"HSE06": -1.45, "DD-PBE0": -1.79, "r²SCAN": -2.26, "PBEsol": -0.52}, "core's_part_of_a_in_HSE06_MHz": 3.09, "axial_b_MHz": {"HSE06": -3.88, "DD-PBE0": -3.32, "r²SCAN": -4.12, "PBEsol": -3.82}, "principal_values_in_HSE06_MHz": [-9.2, 2.44, 2.43], "axis_of_b_in_HSE06": "-0.09 0.69 0.72", "quadrupole_coupling_eQVzz/h_MHz": {"HSE06": -1.65, "DD-PBE0": -1.66, "r²SCAN": -1.66, "PBEsol": -1.64}, "η_in_HSE06": 0.61}, {"nucleus": "²⁵Mg", "count": 1, "place_Å": "1.04 -4.42 -1.04", "from_the_nearest_atom_with_the_most_spin_Å": 2.21, "neighbours": "6 O at 2.01 to 2.21 Å", "spin_on_each_atom": {"HSE06": 0.003, "DD-PBE0": 0.006, "r²SCAN": 0.002, "PBEsol": 0.003}, "spin_in_its_sphere_in_HSE06": {"s": -0.003, "d": 0.002}, "isotropic_a_MHz": {"HSE06": 6.26, "DD-PBE0": 6.31, "r²SCAN": 3.71, "PBEsol": 2.33}, "axial_b_MHz": {"HSE06": -0.63, "DD-PBE0": -0.79, "r²SCAN": -0.42, "PBEsol": -0.35}, "principal_values_in_HSE06_MHz": [6.89, 6.89, 5.01], "axis_of_b_in_HSE06": "0.03 1.00 -0.03", "quadrupole_coupling_eQVzz/h_MHz": {"HSE06": 4.98, "DD-PBE0": 6.22, "r²SCAN": 2.75, "PBEsol": 1.79}, "η_in_HSE06": 0.06}], "agreement_between_methods": {"about": "Each is against HSE06. The overlap is 1 − Σ|s − s′|/Σ(|s| + |s′|) over all atoms, and is 1 where their spins are the same. The counts and the mean are over the shells above that have a principal value of 5 MHz or more in HSE06, and the mean is of the changes' sizes, in the principal value whose axis lies nearest to that of HSE06's largest.", "DD-PBE0": {"overlap_of_the_atoms'_spins": 0.89, "shells_with_the_same_sign_of_a": "7 of 7", "same_strongest_shell": true, "mean_change_in_the_largest_principal_value_percent": 10}, "r²SCAN": {"overlap_of_the_atoms'_spins": 0.77, "shells_with_the_same_sign_of_a": "6 of 6", "same_strongest_shell": true, "mean_change_in_the_largest_principal_value_percent": 23}, "PBEsol": {"overlap_of_the_atoms'_spins": 0.68, "shells_with_the_same_sign_of_a": "7 of 7", "same_strongest_shell": true, "mean_change_in_the_largest_principal_value_percent": 30}}, "host_crystal": {"space_group": "Fm-3m", "primitive_cell_Å": ["2.1019 -2.1019 0.0000", "-2.1019 0.0000 -2.1019", "2.1019 2.1019 0.0000"], "supercell_matrix": [[1, 4, 5], [-1, -2, 3], [3, -2, -1]], "nearest_image_Å": 12.6}, "run_times": ["a rough start in PBEsol or PBEsol+U, an HSE06 relaxation, and the couplings in HSE06 and then in the three other methods, in VASP (160 atoms): 10,020 s on 16 vCPUs (AMD EPYC)."]}